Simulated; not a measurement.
{"formula": "Pd3Cu2Au3", "space_group": "Pmmm", "property": "Bader charges", "method": {"name": "r²SCAN, with Bader's analysis of the density", "program": "our DFT code", "known_error": "In our tests on over 100 crystals, our DFT code's and VASP's mean charges of an element differed by 0.01 e in the median, and by about 0.3 e at most, in perchlorates, where our DFT code's match a calculation with all the electrons."}, "notes": ["Sites are numbered by element in the order of the structure's list, and are given only where an element's atoms differ by 0.05 e or more.", "A Bader charge is not an oxidation state: in a salt it's usually smaller, and in an alloy it also counts how the atoms share the space.", "Our own script averages the atoms' charges, and gives any maximum of the density on a bond between two like atoms of a non-metal or metalloid to those atoms.", "Electrons between the atoms, as in an electride, count as an atom's unless the density has a maximum there.", "The values leave out spin–orbit coupling."], "structure": {"cell": {"a": 3.922, "b": 3.941, "c": 7.827}, "sites": [["Pd", "1a", 0, 0, 0], ["Pd", "1c", 0, 0, 0.5], ["Pd", "1f", 0.5, 0.5, 0], ["Cu", "2r", 0, 0.5, 0.2446], ["Au", "1h", 0.5, 0.5, 0.5], ["Au", "2s", 0.5, 0, 0.2463]], "relaxed_in": "r²SCAN", "starting_structure": "a calculated one from the Alexandria database"}, "values": {"mean_charges_e": {"Pd": -0.05, "Cu": 0.4, "Au": -0.21}, "charges_of_unlike_sites_e": {"Pd1": -0.07, "Pd2": -0.02, "Pd3": -0.06}, "mean_basin_volumes_Å3": {"Pd": 15.3, "Cu": 11.2, "Au": 17.5}}, "ground_state": {"method": "r²SCAN", "program": "our DFT code", "energy_above_hull_meV_per_atom": 35, "magnetic_order": "none"}, "notes_on_the_results": {"notes": ["The remaining notes are on the crystal's structure and ground state.", "The crystal lies 35 meV per atom above another structure of this formula, one from OQMD in space group Immm."]}, "run_times": {"this_property": ["Our DFT code, r²SCAN single point with Bader charges (8 atoms, 800 k-points): 67 s on 4 vCPUs (Intel Xeon)."]}}